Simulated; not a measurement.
{"formula": "Dy", "space_group": "P6_3/mmc", "property": "the elastic constants, and the bulk, shear and Young's moduli", "method": {"name": "small strains, starting from the crystal as relaxed in PBE+D3", "program": "our DFT code", "run_in": "PBE+D3", "as_run": ["Our DFT code strained the relaxed crystal, in PBE+D3."], "in_general": "The cell is strained slightly along each independent direction, its atoms are relaxed, and the elastic constants are read from the stresses, in the ground state's own method and magnetic order. The moduli are Hill's means for a dense polycrystal at 0 K. They say how a perfect crystal gives at first, and nothing of when it yields or breaks. Our DFT code, VASP or ABINIT gives the forces and stresses, and our own scripts fit the constants to them. Outside our DFT code they also relax the atoms, and they correct VASP's stress for its cutoff.", "caveats": ["Our PAW files hold the 4f electrons of Dy in the core, as those of a trivalent ion, so its 4f moments and levels are left out unless a method treats that shell by name."]}, "notes": ["Our DFT code strained the relaxed crystal, in PBE+D3."], "values": {"bulk_modulus_in_GPa": 42, "shear_modulus_in_GPa": 26, "Young's_modulus_in_GPa": 65}, "structure": {"cell": {"a": 3.551, "c": 5.549}, "sites": [["Dy", "2c", "1/3", "2/3", 0.25]], "relaxed_in": "PBE+D3", "starting_structure": "a measured one from the Crystallography Open Database"}, "notes_on_the_results": {"notes": ["Elastic constants in GPa (atoms relaxed under strains of about 2%, x along a and y in the plane of a and b): C₁₁ = 73.1, C₁₂ = 20.4, C₁₃ = 25.0, C₃₃ = 88.9, C₄₄ = 25.0.", "A polycrystal, by Hill's mean: bulk modulus 41.5 GPa, shear modulus 26.2 GPa, Young's modulus 64.9 GPa, Poisson's ratio 0.24."]}, "run_times": {"this_calculation": ["Our DFT code, PBE+D3 relaxation in a fixed cell for the elastic constants, 2 runs (2 atoms, 7,935 k-points, 1 step): 5 s each on 4 vCPUs (Intel Xeon).", "Our DFT code, PBE+D3 relaxation in a fixed cell for the elastic constants, 2 runs (2 atoms, 7,935 k-points, 3 steps): 23 to 29 s each on 16 vCPUs (Intel Xeon).", "Together these used 15 vCPU-minutes."]}}